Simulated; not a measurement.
{"formula": "Mg3Al2Si3O12", "space_group": "Ia-3d", "property": "the optical frequencies, with the atoms that move in each", "method": {"name": "lattice dynamics at Γ, starting from the crystal as relaxed in revTPSS", "program": "VASP 6.6.1", "run_in": "revTPSS", "as_run": ["VASP calculated the vibrations at Γ from displacements in revTPSS, for the relaxed crystal."], "in_general": "The harmonic frequencies at the zone centre of the primitive cell are calculated in the ground state's own method and magnetic order, for a metal or an insulator. They leave out the longitudinal shift, anharmonicity and the rest of the zone, so they can't show that a crystal is stable. Against 15 or more crystals' measurements, r²SCAN's and HSE06's highest frequency was typically 2 or 3% off, more if soft. Our DFT code gives the force constants, or VASP the forces on displaced atoms, from which our own scripts take them. The scripts impose the crystal's symmetry and the acoustic sum rule, and find the modes."}, "notes": ["VASP calculated the vibrations at Γ from displacements in revTPSS, for the relaxed crystal."], "structure": {"cell": {"a": 11.493}, "sites": [["Mg", "24c", 0.125, 0, 0.25], ["Al", "16a", 0, 0, 0], ["Si", "24d", 0.375, 0, 0.25], ["O", "96h", 0.0327, 0.5512, 0.3468]], "relaxed_in": "revTPSS", "starting_structure": "a measured one from the Crystallography Open Database"}, "values": {"lowest_optical_vibration_at_Γ_in_cm⁻¹": 128, "highest_vibration_at_Γ_without_the_longitudinal_shift_in_cm⁻¹": 1045}, "notes_on_the_results": {"notes": ["Optical vibrations at Γ in cm⁻¹, each with the element that has the largest share of its kinetic energy: 128 (×3, 77% Mg), 132 (×3, 52% Mg), 135 (×3, 48% O), 136 (74% O), 139 (×3, 93% Mg), 167 (×3, 92% Mg), 171 (×3, 54% Mg), 174 (×3, 77% O), 192 (×3, 79% Mg), 200 (×3, 52% O), 203 (×3, 60% O), 203 (×2, 41% Mg), 203 (×2, 58% O), 203 (×3, 32% Mg), 214 (×3, 57% O), 217 (×3, 41% O), 231 (53% Mg), 252 (×3, 46% O), 257 (×3, 82% O), 262 (×3, 79% Mg), 274 (×3, 84% O), 281 (×3, 64% O), 282 (×3, 37% O), 293 (×2, 70% Mg), 303 (×2, 99% O), 303 (55% O), 304 (67% O), 305 (84% Mg), 311 (×3, 61% O), 319 (×3, 83% Mg), 326 (×3, 55% O), 328 (×3, 45% Mg), 331 (×3, 74% O), 332 (×2, 64% O), 333 (×3, 68% O), 335 (×3, 77% O), 337 (×2, 69% O), 341 (×3, 69% O), 353 (100% O), 362 (×2, 75% O), 363 (53% O), 365 (×2, 77% O), 367 (×3, 60% O), 367 (×3, 87% O), 373 (×3, 80% O), 378 (88% O), 390 (×3, 67% O), 405 (×3, 42% Al), 414 (×2, 51% O), 430 (79% O), 439 (×3, 61% O), 440 (×3, 56% Al), 449 (68% O), 458 (×3, 88% O), 460 (×3, 92% O), 473 (×3, 89% O), 486 (×3, 76% O), 486 (×3, 78% O), 493 (×3, 73% O), 493 (×2, 59% O), 500 (×2, 98% O), 504 (72% Al), 517 (×3, 51% Al), 525 (×3, 42% O), 535 (×2, 73% O), 541 (100% O), 557 (×3, 86% O), 561 (63% O), 567 (×3, 45% O), 574 (×3, 91% O), 606 (×2, 74% O), 616 (×3, 66% O), 623 (×3, 80% O), 625 (×3, 62% O), 635 (×2, 60% O), 648 (×3, 59% O), 691 (65% O), 844 (×3, 64% O), 846 (×2, 100% O), 859 (×3, 59% O), 860 (×3, 81% O), 861 (×3, 60% O), 866 (×3, 93% O), 888 (98% O), 889 (×2, 91% O), 890 (×3, 63% O), 892 (×3, 59% O), 896 (×3, 65% O), 902 (100% O), 927 (×2, 56% O), 929 (×2, 54% O), 938 (×3, 69% O), 956 (×3, 68% O), 959 (×3, 60% O), 1012 (64% O), 1026 (58% O), 1045 (×3, 62% O). In a polar crystal these are the transverse frequencies.", "Each element's frequency in cm⁻¹, if one of its atoms moved in every primitive cell, all in step, with the other atoms held, as a root mean square over sites and directions: Mg 260, Al 452, Si 652 and O 567. The root mean square of all the frequencies at Γ, with the three acoustic ones as zero, is 536 cm⁻¹."]}, "run_times": {"this_calculation": ["VASP, revTPSS forces in one displaced cell for Γ phonons, 11 runs (80 atoms, 3×3×3 k-mesh): 15 to 26 min each on 16 vCPUs (AMD EPYC), summing to 4.0 h."]}}